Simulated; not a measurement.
{"formula": "TlNbO3", "space_group": "R-3", "property": "relaxed structure and formation energy", "method": {"name": "r²SCAN+rVV10", "program": "our DFT code", "known_error": "On layered crystals in our tests, it missed measured formation enthalpies by 0.08 eV per atom and volumes by 1.9% on average. Its competing phases and elements may have used any of our builds. Put on one zero, their energies agreed within 0.13 meV per atom in nine of ten, but about one magnetic run in fifty ended in another state."}, "notes": ["A learned potential took the relaxation's first steps, and DFT finished it. No distortion of lower symmetry was looked for, except any that an order of spins or orbitals brings, so the crystal may be unstable against one.", "The values with spin–orbit coupling rest on a further run, with no atom moved. All the others leave it out. In our tests on six compounds, our DFT code and VASP differed by 0.01 eV per atom on average in the coupling's effect on the formation energy.", "The hull is built from a list of measured and predicted phases of these elements, in the same method. Most of those were relaxed by a learned potential and then loosely by DFT, which in a few left the potential's cell as it was.", "In our tests the cohesive energies of 22 transition metals missed by 0.4 eV per atom on average, and a compound carries its elements' errors in proportion.", "Without spin–orbit coupling, which lowers free atoms of Tl, Pb, Bi and Po, the cohesive energy is too high.", "The formation energy is relative to hcp Tl, bcc Nb and O₂ molecules.", "The gap in r²SCAN+rVV10 is typically 20 to 30% too narrow, by our tests.", "With spin–orbit coupling a gap in r²SCAN+rVV10 is usually too narrow, so it needn't be nearer the real one than the gap without."], "structure": {"cell": {"a": 5.378, "c": 19.835}, "sites": [["Tl", "6c", 0, 0, 0.1294], ["Nb", "6c", 0, 0, 0.3428], ["O", "18f", 0.0044, 0.3987, 0.9435]], "relaxed_in": "r²SCAN+rVV10", "before_relaxation": {"source": "a calculated one from the Alexandria database", "space_group": "R-3", "cell": {"a": 5.46, "c": 21.922}, "sites": [["Tl", "6c", 0, 0, 0.1181], ["Nb", "6c", 0, 0, 0.343], ["O", "18f", 0.0038, 0.3943, 0.9482]]}}, "values": {"formation_energy_eV_per_atom": -2.341, "energy_above_hull_meV_per_atom": 18, "cohesive_energy_eV_per_atom": 5.88, "band_gap_eV": 2.56, "gap_is_direct": false, "least_direct_gap_eV": 3.11, "density_g_per_cm3": 6.92, "volume_Å3_per_atom": 16.56, "magnetic_order": "none", "formation_energy_with_spin_orbit_eV_per_atom": -2.308, "band_gap_with_spin_orbit_eV": 2.44, "least_direct_gap_with_spin_orbit_eV": 2.96, "dimensions_of_bonding": 2, "is_polar": false, "nearest_neighbours_Å": {"Nb–O": 1.91, "Tl–O": 2.58}, "neighbours": {"Tl": "3 O at 2.58 Å [TlO₃ trigonal pyramid]", "Nb": "6 O (3 at 1.91 and 3 at 2.09 Å) [NbO₆ octahedron, angles 77 to 101°]", "O": "2 Nb at 1.91 and 2.09 Å (103° apart) and 1 Tl at 2.58 Å"}, "shortest_distances_of_other_pairs_Å": {"Nb–Nb": 3.13, "Tl–Tl": 3.44, "Tl–Nb": 3.91}, "lowest_mixture_of_other_formulas": [{"formula": "Tl2Nb4O11", "space_group": "C2/c", "share_of_atoms": 0.68, "formation_energy_eV_per_atom": -2.611, "structure_is_by_analogy": true}, {"formula": "Tl3NbO4", "space_group": "Imm2", "share_of_atoms": 0.32, "formation_energy_eV_per_atom": -1.72, "structure_is_by_analogy": true}], "energy_above_that_mixture_meV_per_atom": -15}, "notes_on_the_results": {"notes": ["Through its 3 O, Tl shares corners with 6 Nb. Through its 6 O, Nb shares edges with 3 Nb, and corners with 6 Tl.", "The strongest bonds, judged by their lengths, form layers, and the shortest contact between those is Tl–O at 3.35 Å.", "The crystal lies 18 meV per atom above another structure of this formula, one from the Materials Project in space group P1. That structure has a formation energy of −2.359 eV per atom and 15.1 Å³ per atom, and is listed with 40 atoms in its primitive cell. On its own mesh of k-points, that structure's gap is 1.3 eV in r²SCAN+rVV10.", "No moments survive from a start with parallel spins.", "The band gap is indirect, from Γ to a point near k = (0.63, −0.32, 0.72). The least direct gap lies at Γ. Here k is in the reciprocal axes of the conventional cell."]}, "run_times": {"relaxation_and_ground_state": ["The learned potential PET-MAD, first guess at the structure, which DFT may not use (10 atoms): 10 s on 4 vCPUs (Intel Xeon).", "Our DFT code, r²SCAN+rVV10 single point, 2 runs (10 atoms): 7 s (49 k-points) and 10 s (81 k-points, spin-polarised) on 4 vCPUs.", "Our DFT code, r²SCAN+rVV10 relaxation, 3 runs (10 atoms): from 2 s (81 k-points, 2 steps) to 8 s (81 k-points, 10 steps) on 16 vCPUs (AMD EPYC), summing to 16 s.", "Our DFT code, r²SCAN+rVV10 single point with band energies, 4 runs (10 atoms, 81 k-points): from 5 s (bands at 18 k-points) to 13 s (bands at 69 k-points) on 4 vCPUs (AMD EPYC), summing to 32 s.", "Our DFT code, r²SCAN+rVV10+SOC single point with band energies, 2 runs (10 atoms, 49 k-points): 6 s (bands at 11 k-points) and 15 s (with a search for the band edges over many further k-points) on 16 vCPUs.", "Together these used 14 vCPU-minutes."]}}